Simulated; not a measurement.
{"formula": "BaAlNbO5", "space_group": "C2/c", "property": "electric field gradients and quadrupole couplings", "method": {"name": "r²SCAN", "program": "dft", "known_error": "In our tests on 74 crystals, 83 quadrupole couplings of various elements lay typically 10% from the measured ones, and within 25% four times in five, though small ones can be far off."}, "notes": ["The gradients are for atoms at rest. Vzz is the tensor's principal value of largest size. A coupling is the size of eQVzz/h, for the isotope's tabulated quadrupole moment Q (Stone, IAEA, INDC(NDS)-0833, 2021). A site's number counts its element's sites in the structure's order.", "The remaining notes are on the crystal's structure and ground state.", "In a wide-gap oxide of Ti, V, Nb, Ta, Mo or W, the gap in r²SCAN is typically 0 to 15% below the measured edge of absorption, by our tests."], "structure": {"cell": {"a": 7.042, "b": 9.358, "c": 7.524, "beta": 114.39}, "sites": [["Ba", "4e", 0, 0.3321, 0.25], ["Al", "4e", 0, 0.6898, 0.25], ["Nb", "4a", 0, 0, 0], ["O", "4e", 0, 0.0556, 0.25], ["O", "8f", 0.0856, 0.1989, 0.605], ["O", "8f", 0.204, 0.4281, 0.8987]], "relaxed_in": "r²SCAN", "starting_structure": "a guess, made by putting other elements into a known structure and scaling its cell"}, "values": {"sites": {"Ba": {"Vzz_1e21_V_per_m2": 18.7, "asymmetry": 0.3, "isotope": "137Ba", "quadrupole_coupling_size_MHz": 107, "highest_NQR_line_MHz": 54.2}, "Al": {"Vzz_1e21_V_per_m2": -0.62, "asymmetry": 0.65, "Vzz_axis": "along b", "isotope": "27Al", "quadrupole_coupling_size_MHz": 2.2, "highest_NQR_line_MHz": 0.617}, "Nb": {"Vzz_1e21_V_per_m2": 7.74, "asymmetry": 0.69, "isotope": "93Nb", "quadrupole_coupling_size_MHz": 59.9, "highest_NQR_line_MHz": 9.59}, "O1": {"Vzz_1e21_V_per_m2": 0.99, "asymmetry": 0.4, "isotope": "17O", "quadrupole_coupling_size_MHz": 0.614, "highest_NQR_line_MHz": 0.179}, "O2": {"Vzz_1e21_V_per_m2": 3.34, "asymmetry": 0.28, "isotope": "17O", "quadrupole_coupling_size_MHz": 2.07, "highest_NQR_line_MHz": 0.611}, "O3": {"Vzz_1e21_V_per_m2": 3.42, "asymmetry": 0.18, "isotope": "17O", "quadrupole_coupling_size_MHz": 2.12, "highest_NQR_line_MHz": 0.631}}}, "ground_state": {"method": "r²SCAN", "program": "dft", "energy_above_hull_meV_per_atom": 56, "magnetic_order": "none"}, "notes_on_the_results": {"notes": ["By Löwdin's projections, Al's p orbital along the axis of Vzz holds 0.42 electrons, and the two across it 0.41 each on average. These counts move charge from anions to cations, so they compare only between sites with like neighbours, and to about 0.03 electron. In our tests an imbalance of under 0.2 electron followed the gradient poorly."]}, "run_times": {"this_property": ["r²SCAN single point with electric field gradients (16 atoms, 180 k-points): 7 s on 16 vCPUs (AMD EPYC).", "r²SCAN single point (16 atoms, 180 k-points): 10 s on 16 vCPUs (AMD EPYC).", "Together these used 4.5 vCPU-minutes."]}}